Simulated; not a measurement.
{"property": "hyperfine couplings of a paramagnetic defect, as ESR and ENDOR would see them", "host": "monoclinic ZrO₂", "formula": "ZrO2", "defect": "Re on a site of Zr", "symbol": "Re_Zr", "charge": 0, "spin_S": "3/2", "method": "Every coupling is calculated by DFT, and not measured, in the plane-wave PAW program VASP 6.6.1 (a patched build), with the tensors as in Szász, Hornos, Marsman and Gali (Phys. Rev. B 88, 075202). Each is under its method's name: the screened hybrid HSE06; DD-PBE0, an unscreened hybrid with a share of 1/ε∞ = 0.206 of exact exchange (with ε∞ from r²SCAN in our DFT code); the meta-GGA r²SCAN; or the GGA PBEsol. With less exact exchange a trapped carrier tends to spread further. The cell has 144 sites, on r²SCAN's lattice from our DFT code, with the Γ point alone, a cutoff of 400 eV and the PAW files O, Re_pv and Zr_sv_GW. The starting structure and the spin came from an earlier search over sites, shapes and spins, in r²SCAN and HSE06 in our DFT code. HSE06 relaxed it at that spin, aiming at forces under 0.05 eV/Å. Each method was then made self-consistent at that one structure and spin, from HSE06's orbitals. The contact term includes VASP's perturbative term for the core's polarisation at O and Re, which VASP finds with a GGA's potential in every method. It leaves out the frozen core's polarisation at Zr. No quadrupole coupling is given for Re, as the field gradient there depends too much on the PAW file or on spin–orbit coupling. No zero-field splitting is given, since this method can't give one for spins on heavier atoms or on separate anions. The calculation is scalar-relativistic, with no spin–orbit coupling, and so has no g shift and no orbital term. It has no vibrations either. Nuclear spins, moments and abundances are from EasySpin's table, after Stone (IAEA INDC(NDS)-0658 and 0650).", "lab_check": "For transition-metal guests' own nuclei, the method missed its check against 28 measured couplings: HSE06's median error in a coupling's size was 39%, with 8 within 30%. DD-PBE0's was 39%, r²SCAN's 51% and PBEsol's 48%. Even the 16 d³ and d⁵ ions of V to Fe, which have little orbital moment, were all too small in size in HSE06, by 30 to 57%. The 5 d⁷ and d⁸ ions of Co, Ni and Cu, whose orbital term is left out, were all too large, by 15 to 216%. For nuclei other than transition-metal guests' own, the method passed its check against 73 measured couplings of 45 centres: HSE06's median error in a coupling's size was 7%, with 65 within 30%. DD-PBE0's was 7%, r²SCAN's 10% and PBEsol's 19%. HSE06's median error in 16 measured quadrupole couplings' sizes was 8%, and 58 of 71 centres had the point group of their source's model. Signs weren't checked, and many of the measured values were read from abstracts or from others' tables. Another 8 measured centres have no finished calculation.", "known_error": "In tests in HSE06 on a few centres, the largest coupling of the atom with the most spin changed by up to 7% in a cell twice as large (5 centres, in SiC, AlN, Si₃N₄ and HfO₂), by up to 3% with a higher cutoff and finer grids (9 centres), and by under 1% when relaxed further (10). In the first two of those tests, weaker couplings changed by up to 11% and 6%. All of those were at the Γ point. For five more centres in smaller cells of InGaZnO₄, In₂O₃ and ZnO, three of them at a mean-value point, the higher cutoff and finer grids changed none by over 4%. In narrower gaps the spin reaches further, and the errors are larger: for Se⁺ in Si, in PBEsol, 512 sites on a mesh changed the nearest Si's coupling by about 20%, and a weaker one by over a factor of two. Each PAW file was tested on a few small radicals or free ions, against all-electron X2C in PySCF in the same functional, with the coupling's operator by our own code. Each isotope below has VASP's error in a for the worst test with s-like spin, and for the worst with pure p or d spin, whose a comes from polarisation alone, where there was such a test. Those errors are percentages of the all-electron HSE06 value, and a positive one lies on the side away from zero. With p or d spin, much of r²SCAN's and PBEsol's difference from HSE06 in a is this error in the core's treatment, so b and the atoms' spins compare the functionals more fairly. The field gradients weren't tested in that way. Quadrupole couplings of B, Zn, Ga, Ge and In may be somewhat off. Searching 47 defects again, with three times the random moves, found a state that was over 0.1 eV lower at 5 of their 154 stable charges (3%), all in oxides.", "definitions": "Couplings are for H = S·A·I, with the state's whole spin S, and include the sign of the isotope's magnetic moment. The isotropic part a is the contact term. The axial part b is half of the dipolar principal value of largest size, so an axial tensor has a + 2b along its axis and a − b across it. At g = 2, 28.0 MHz splits a line by 1 mT. Vzz is the electric field gradient's principal value of largest size, and η is |Vxx − Vyy|/|Vzz|. In the methods other than HSE06, b and Vzz are from the principal values whose axes lie nearest to HSE06's. An atom's spin is the net spin, in electrons, of all the space that is nearer to it than to any other atom, so a vacancy's is shared among its neighbours. The parts by angular momentum are those within its PAW sphere, which misses much of a diffuse orbital and can take in some of a neighbour's. Places are in Å from the defect's middle. They and the axes are in the Cartesian frame of the primitive cell below. A small v is a vacancy.", "notes": ["Spin lies in the d shell of Re. Except in high-spin d⁵ and octahedral d³, the missing orbital term can change its couplings by up to a factor of three, or even their sign.", "No a is given for Re. ", "Re's b may be too large, through its PAW file.", "A small a of Zr is rough, and wasn't used in finding the point group. The couplings were calculated with VASP's fine grid doubled. "], "structure_in_HSE06": {"in_words": "One Re lies on a 7-fold site of Zr, with 6 O at 1.97 to 2.14 Å.", "atoms_as_element_x_y_z_spin": ["Re 0.00 0.00 0.00 2.32", "O -1.67 1.03 -0.10 0.12", "O -0.72 -0.78 -1.69 0.09", "O -1.03 -1.51 0.91 0.10", "O 1.12 1.44 -1.03 0.07", "O 1.60 -1.18 -0.72 0.08", "O 0.75 1.25 1.57 0.08", "O 1.37 -1.32 2.03 0.04"]}, "spin_on_all_atoms_by_element": {"HSE06": {"O": 0.6, "Re": 2.32, "Zr": 0.07}, "DD-PBE0": {"O": 0.62, "Re": 2.3, "Zr": 0.08}, "r²SCAN": {"O": 0.64, "Re": 2.26, "Zr": 0.1}, "PBEsol": {"O": 0.72, "Re": 2.14, "Zr": 0.14}}, "isotopes": {"¹⁸⁷Re": {"I": "5/2", "γ/2π_MHz/T": 9.817, "Q_barn": 2.07, "natural_abundance_percent": 62.6, "tests_on_radicals": {"with pure d spin": {"all_electron_a_in_HSE06_MHz": -1908, "VASP's_error_percent": {"HSE06": -3, "r²SCAN": 2, "PBEsol": 18}}}}, "¹⁷O": {"I": "5/2", "γ/2π_MHz/T": -5.774, "Q_barn": -0.0256, "natural_abundance_percent": 0.038, "tests_on_radicals": {"with s-like spin": {"all_electron_a_in_HSE06_MHz": -275, "VASP's_error_percent": {"HSE06": 3, "r²SCAN": 15, "PBEsol": 6}}, "with pure p spin": {"all_electron_a_in_HSE06_MHz": -58.8, "VASP's_error_percent": {"HSE06": 5, "r²SCAN": 69, "PBEsol": 19}}, "VASP's_error_in_b_in_HSE06_percent": 2}}, "⁹¹Zr": {"I": "5/2", "γ/2π_MHz/T": -3.975, "Q_barn": -0.176, "natural_abundance_percent": 11.22, "tests_on_radicals": {"with pure d spin": {"all_electron_a_in_HSE06_MHz": 241, "VASP's_error_percent": {"HSE06": 16, "r²SCAN": 58}}, "with s-like spin": {"all_electron_a_in_HSE06_MHz": -255, "VASP's_error_percent": {"HSE06": -12, "r²SCAN": -9, "PBEsol": -10}}, "VASP's_error_in_b_in_HSE06_percent": 0}}}, "about_the_shells": "No symmetry was imposed on the runs. The approximate point group has those of the crystal's operations that keep the nearby atoms within 0.07 Å (0.2 Å in a flexible network, if its bonds match), and the main spins and their couplings within 15%, in HSE06 or on a mesh if one was run. Spins and tensors are averaged over it, since the supercell and its k-point often have less symmetry than the defect. Where they split like nuclei by more than that, the group found is too low. A shell is the nuclei of one element that lie about as far from the defect's middle and whose principal values match within about 5% of the largest, by symmetry or by chance. Its values are their mean, and its place, neighbours and axis are those of one of them. Only the defect's own atoms, those with the most spin and the most strongly coupled are given, and none that lies nearly as close to the defect's image in the next cell. The values are for one frozen structure, whose spin can be gathered on fewer atoms than ESR finds. A real centre that hops or tunnels between like distortions shows their average, and one on another of the host's sites may differ.", "approximate_point_group": "C1", "shells": [{"nucleus": "¹⁸⁷Re", "count": 1, "role": "the defect's own and the one with the most spin in HSE06", "place_Å": "0.00 0.00 0.00", "neighbours": "6 O at 1.97 to 2.14 Å", "spin_on_each_atom": {"HSE06": 2.323, "DD-PBE0": 2.3, "r²SCAN": 2.256, "PBEsol": 2.137}, "spin_in_its_sphere_in_HSE06": {"s": 0.027, "p": 0.025, "d": 2.343}, "axial_b_MHz": {"HSE06": 15.7, "DD-PBE0": 16.0, "r²SCAN": 13.4, "PBEsol": 17.5}, "axis_of_b_in_HSE06": "0.55 -0.50 0.67"}, {"nucleus": "¹⁷O", "count": 1, "place_Å": "1.37 -1.32 2.03", "from_the_nearest_atom_with_the_most_spin_Å": 2.78, "neighbours": "3 Zr at 2.08 to 2.16 Å", "spin_on_each_atom": {"HSE06": 0.041, "DD-PBE0": 0.042, "r²SCAN": 0.041, "PBEsol": 0.046}, "spin_in_its_sphere_in_HSE06": {"s": 0.003, "p": 0.022}, "isotropic_a_MHz": {"HSE06": -8.26, "DD-PBE0": -8.29, "r²SCAN": -9.11, "PBEsol": -8.48}, "core's_part_of_a_in_HSE06_MHz": 1.17, "axial_b_MHz": {"HSE06": -1.78, "DD-PBE0": -1.8, "r²SCAN": -1.84, "PBEsol": -1.83}, "principal_values_in_HSE06_MHz": [-11.8, -6.56, -6.39], "axis_of_b_in_HSE06": "0.49 -0.51 0.70", "quadrupole_coupling_eQVzz/h_MHz": {"HSE06": 1.68, "DD-PBE0": 1.63, "r²SCAN": 1.56, "PBEsol": 1.34}, "η_in_HSE06": 0.4}, {"nucleus": "⁹¹Zr", "count": 1, "place_Å": "-2.46 0.36 -2.02", "from_the_nearest_atom_with_the_most_spin_Å": 3.2, "neighbours": "7 O at 2.05 to 2.26 Å", "spin_on_each_atom": {"HSE06": 0.003, "DD-PBE0": 0.003, "r²SCAN": 0.004, "PBEsol": 0.007}, "spin_in_its_sphere_in_HSE06": {"s": 0.003, "d": 0.001}, "isotropic_a_MHz": {"HSE06": -6.24, "DD-PBE0": -6.4, "r²SCAN": -5.57, "PBEsol": -7.33}, "axial_b_MHz": {"HSE06": -0.48, "DD-PBE0": -0.49, "r²SCAN": -0.44, "PBEsol": -0.54}, "principal_values_in_HSE06_MHz": [-7.21, -6.01, -5.51], "axis_of_b_in_HSE06": "0.79 -0.12 0.60", "quadrupole_coupling_eQVzz/h_MHz": {"HSE06": -19.6, "DD-PBE0": -19.6, "r²SCAN": -19.4, "PBEsol": -19.1}, "η_in_HSE06": 0.45}, {"nucleus": "¹⁷O", "count": 1, "place_Å": "-0.72 -0.78 -1.69", "from_the_nearest_atom_with_the_most_spin_Å": 2.0, "neighbours": "1 Re at 2.00 Å and 2 Zr at 2.08 to 2.11 Å", "spin_on_each_atom": {"HSE06": 0.086, "DD-PBE0": 0.088, "r²SCAN": 0.091, "PBEsol": 0.099}, "spin_in_its_sphere_in_HSE06": {"s": 0.001, "p": 0.035}, "isotropic_a_MHz": {"HSE06": -1.56, "DD-PBE0": -1.56, "r²SCAN": -4.81, "PBEsol": -1.12}, "core's_part_of_a_in_HSE06_MHz": 2.2, "axial_b_MHz": {"HSE06": 2.67, "DD-PBE0": 2.62, "r²SCAN": 2.31, "PBEsol": 2.46}, "principal_values_in_HSE06_MHz": [-6.1, 3.78, -2.35], "axis_of_b_in_HSE06": "0.36 0.18 0.92", "quadrupole_coupling_eQVzz/h_MHz": {"HSE06": -2.8, "DD-PBE0": -2.76, "r²SCAN": -2.73, "PBEsol": -2.55}, "η_in_HSE06": 0.61}, {"nucleus": "¹⁷O", "count": 1, "place_Å": "-1.03 -1.51 0.91", "from_the_nearest_atom_with_the_most_spin_Å": 2.04, "neighbours": "1 Re at 2.04 Å and 2 Zr at 2.11 to 2.18 Å", "spin_on_each_atom": {"HSE06": 0.098, "DD-PBE0": 0.101, "r²SCAN": 0.105, "PBEsol": 0.114}, "spin_in_its_sphere_in_HSE06": {"p": 0.038}, "isotropic_a_MHz": {"HSE06": 0.57, "DD-PBE0": 0.52, "r²SCAN": -3.56, "PBEsol": 1.13}, "core's_part_of_a_in_HSE06_MHz": 2.41, "axial_b_MHz": {"HSE06": 2.58, "DD-PBE0": 2.55, "r²SCAN": 2.28, "PBEsol": 2.45}, "principal_values_in_HSE06_MHz": [5.73, -3.9, -0.13], "axis_of_b_in_HSE06": "0.46 0.79 -0.39", "quadrupole_coupling_eQVzz/h_MHz": {"HSE06": -3.74, "DD-PBE0": -3.67, "r²SCAN": -3.58, "PBEsol": -3.34}, "η_in_HSE06": 0.27}, {"nucleus": "¹⁷O", "count": 1, "place_Å": "1.60 -1.18 -0.72", "from_the_nearest_atom_with_the_most_spin_Å": 2.11, "neighbours": "1 Re at 2.11 Å and 3 Zr at 2.16 to 2.31 Å", "spin_on_each_atom": {"HSE06": 0.076, "DD-PBE0": 0.077, "r²SCAN": 0.08, "PBEsol": 0.086}, "spin_in_its_sphere_in_HSE06": {"s": 0.001, "p": 0.029}, "isotropic_a_MHz": {"HSE06": -3.12, "DD-PBE0": -3.12, "r²SCAN": -6.18, "PBEsol": -2.52}, "core's_part_of_a_in_HSE06_MHz": 1.75, "axial_b_MHz": {"HSE06": 2.09, "DD-PBE0": 2.07, "r²SCAN": 1.9, "PBEsol": 2.01}, "principal_values_in_HSE06_MHz": [-5.7, -4.71, 1.06], "axis_of_b_in_HSE06": "-0.42 0.43 0.80", "quadrupole_coupling_eQVzz/h_MHz": {"HSE06": -2.09, "DD-PBE0": -2.08, "r²SCAN": -2.13, "PBEsol": -2.0}, "η_in_HSE06": 0.24}, {"nucleus": "⁹¹Zr", "count": 1, "place_Å": "0.51 -2.30 -2.41", "from_the_nearest_atom_with_the_most_spin_Å": 3.37, "neighbours": "7 O at 2.06 to 2.31 Å", "spin_on_each_atom": {"HSE06": 0.009, "DD-PBE0": 0.01, "r²SCAN": 0.012, "PBEsol": 0.017}, "spin_in_its_sphere_in_HSE06": {"s": 0.003, "p": 0.001, "d": 0.006}, "isotropic_a_MHz": {"HSE06": -4.72, "DD-PBE0": -4.95, "r²SCAN": -4.31, "PBEsol": -5.35}, "axial_b_MHz": {"HSE06": -0.45, "DD-PBE0": -0.46, "r²SCAN": -0.43, "PBEsol": -0.52}, "principal_values_in_HSE06_MHz": [-5.62, -4.59, -3.95], "axis_of_b_in_HSE06": "-0.17 0.84 0.52", "quadrupole_coupling_eQVzz/h_MHz": {"HSE06": -26.9, "DD-PBE0": -26.8, "r²SCAN": -26.5, "PBEsol": -26.8}, "η_in_HSE06": 0.24}, {"nucleus": "¹⁷O", "count": 1, "place_Å": "-1.67 1.03 -0.10", "from_the_nearest_atom_with_the_most_spin_Å": 1.97, "neighbours": "1 Re at 1.97 Å and 2 Zr at 2.05 to 2.19 Å", "spin_on_each_atom": {"HSE06": 0.123, "DD-PBE0": 0.125, "r²SCAN": 0.128, "PBEsol": 0.139}, "spin_in_its_sphere_in_HSE06": {"s": 0.001, "p": 0.053}, "isotropic_a_MHz": {"HSE06": -1.57, "DD-PBE0": -1.52, "r²SCAN": -5.86, "PBEsol": -0.55}, "core's_part_of_a_in_HSE06_MHz": 3.33, "axial_b_MHz": {"HSE06": 3.19, "DD-PBE0": 3.17, "r²SCAN": 2.91, "PBEsol": 3.05}, "principal_values_in_HSE06_MHz": [-5.01, 4.81, -4.52], "axis_of_b_in_HSE06": "0.82 -0.41 0.41", "quadrupole_coupling_eQVzz/h_MHz": {"HSE06": -2.99, "DD-PBE0": -2.92, "r²SCAN": -2.84, "PBEsol": -2.56}, "η_in_HSE06": 0.38}], "agreement_between_methods": {"about": "Each is against HSE06. The overlap is 1 − Σ|s − s′|/Σ(|s| + |s′|) over all atoms, and is 1 where their spins are the same. The counts and the mean are over the shells above that have a principal value of 5 MHz or more in HSE06, and the mean is of the changes' sizes, in the principal value whose axis lies nearest to that of HSE06's largest. DD-PBE0 has nearly HSE06's share of exact exchange in this host, so their agreement is little test.", "DD-PBE0": {"overlap_of_the_atoms'_spins": 0.99, "shells_with_the_same_sign_of_a": "7 of 7", "same_strongest_shell": true, "mean_change_in_the_largest_principal_value_percent": 2}, "r²SCAN": {"overlap_of_the_atoms'_spins": 0.98, "shells_with_the_same_sign_of_a": "6 of 7", "same_strongest_shell": true, "mean_change_in_the_largest_principal_value_percent": 40}, "PBEsol": {"overlap_of_the_atoms'_spins": 0.94, "shells_with_the_same_sign_of_a": "7 of 7", "same_strongest_shell": true, "mean_change_in_the_largest_principal_value_percent": 13}}, "host_crystal": {"space_group": "P2_1/c", "primitive_cell_Å": ["5.1534 0.0000 -0.0098", "0.0000 5.2249 0.0000", "-0.8617 0.0000 5.2606"], "supercell_matrix": [[-1, -2, -1], [1, -2, 1], [-2, 1, 1]], "nearest_image_Å": 12.5}, "run_times": ["a rough start in PBEsol or PBEsol+U, an HSE06 relaxation, and the couplings in HSE06 and then in the three other methods, in VASP (144 atoms): 57,544 s on 16 vCPUs (AMD EPYC)."]}